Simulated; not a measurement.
{"series": "Substitutes for Ga, and its vacancy, at the threading edge (a-type) dislocation (8 ring) in GaN", "what_changes": "the defect", "about": "These values are gathered from the members' own records, and the series may have further members that aren't given here. A pair of members is compared in the methods that have both. The methods disagree on it if two put it in opposite orders, each by more than any stated margin, and it's otherwise too close to tell if one is within that margin. Signs are counted likewise. A percentage is null where the mean size is within the margin. Agreement between methods doesn't show that they're right.", "quantities": [{"quantity": "the binding energy at the best place found, with the Fermi level at mid-gap unless a note says otherwise, in eV (positive for attraction)", "methods_and_checks": ["Plane-wave PAW DFT, on periodic arrays of dislocations 1 to 4 nm apart. r²SCAN relaxed the structures, and the other methods are single points. This kind of calculation missed its small check against measurements. In Si, r²SCAN binds neutral O 44% and neutral B 90% more strongly than measured, and neutral Au 53% more weakly, though measurements average over sites. A weaker check of sites, mostly against images of nitride alloys, passed with 9 of 10: in eight cases in GaN, AlN and diamond (four from one experiment) r²SCAN puts the solute on the observed side of the core, as its size alone would, and in GaN it picks the dislocation that gathers more Al, but not the one that gathers more Mg. Binding energies in other hosts, and the charge levels, are unchecked."], "members": [{"member": "vacancy", "note": "Its charge is 0 at the core and −1 in the perfect crystal. Its record lists doubts.", "r²SCAN": 5.76, "HSE06": 6.42, "dielectric-dependent r²SCAN hybrid": 5.98}, {"member": "Li", "note": "Its charge is −2 at the core and −2 in the perfect crystal. Its record lists doubts.", "r²SCAN": 1.49, "HSE06": 1.54, "dielectric-dependent r²SCAN hybrid": 1.65}, {"member": "Be", "note": "Its charge is −1 at the core and −1 in the perfect crystal.", "r²SCAN": 1.75, "HSE06": 1.87, "dielectric-dependent r²SCAN hybrid": 1.91}, {"member": "B", "r²SCAN": 3.69, "HSE06": 3.82, "dielectric-dependent r²SCAN hybrid": 3.99}, {"member": "Na", "note": "Its charge is −1 at the core and −2 in the perfect crystal. Its record lists doubts.", "r²SCAN": 2.53, "HSE06": 2.67, "dielectric-dependent r²SCAN hybrid": 2.76}, {"member": "Mg", "note": "Its charge is −1 at the core and −1 in the perfect crystal. Its record lists doubts.", "r²SCAN": 1.09, "HSE06": 1.11, "dielectric-dependent r²SCAN hybrid": 1.17}, {"member": "Al", "note": "Its record lists doubts.", "r²SCAN": 0.21, "HSE06": 0.23, "dielectric-dependent r²SCAN hybrid": 0.23}, {"member": "Si", "note": "Its charge is +1 at the core and +1 in the perfect crystal. Its record lists doubts.", "r²SCAN": 1.05, "HSE06": 1.08, "dielectric-dependent r²SCAN hybrid": 1.11}, {"member": "Ca", "note": "Its charge is −1 at the core and −1 in the perfect crystal. Its record lists doubts.", "r²SCAN": 3.01, "HSE06": 3.07, "dielectric-dependent r²SCAN hybrid": 3.37}, {"member": "Sc", "note": "Its record lists doubts.", "r²SCAN": 1.8, "HSE06": 1.71, "dielectric-dependent r²SCAN hybrid": 1.65}, {"member": "Ti", "note": "Its charge is +1 at the core and +1 in the perfect crystal. Its record lists doubts.", "r²SCAN": 0.99, "HSE06": 0.89, "dielectric-dependent r²SCAN hybrid": 0.83}, {"member": "Cr", "note": "Its charge is 0 at the core and +1 in the perfect crystal. Its record lists doubts.", "r²SCAN": 0.81, "HSE06": 0.93, "dielectric-dependent r²SCAN hybrid": 1.02}, {"member": "Mn", "note": "Its charge is −1 at the core and 0 in the perfect crystal. Its record lists doubts.", "r²SCAN": 1.12, "HSE06": 1.36, "dielectric-dependent r²SCAN hybrid": 1.53}, {"member": "Fe", "r²SCAN": 0.54, "HSE06": 0.43, "dielectric-dependent r²SCAN hybrid": 0.38}, {"member": "Co", "note": "Its charge is −1 at the core and −1 in the perfect crystal. Its record lists doubts.", "r²SCAN": 0.89, "HSE06": 0.89, "dielectric-dependent r²SCAN hybrid": 0.95}, {"member": "Ni", "note": "Its charge is −1 at the core and 0 in the perfect crystal. Its record lists doubts.", "r²SCAN": 0.94, "HSE06": 1.0, "dielectric-dependent r²SCAN hybrid": 0.98}, {"member": "Cu", "note": "Its charge is −1 at the core and −1 in the perfect crystal. Its record lists doubts.", "r²SCAN": 1.69, "HSE06": 1.5, "dielectric-dependent r²SCAN hybrid": 1.45}, {"member": "Zn", "note": "Its charge is −1 at the core and −1 in the perfect crystal. Its record lists doubts.", "r²SCAN": 0.82, "HSE06": 0.87, "dielectric-dependent r²SCAN hybrid": 0.9}, {"member": "Ge", "note": "Its charge is +1 at the core and +1 in the perfect crystal. Its record lists doubts.", "r²SCAN": 0.51, "HSE06": 0.53, "dielectric-dependent r²SCAN hybrid": 0.55}, {"member": "Y", "note": "Its record lists doubts.", "r²SCAN": 3.14, "HSE06": 3.05, "dielectric-dependent r²SCAN hybrid": 3.04}, {"member": "Cd", "note": "Its charge is −1 at the core and −1 in the perfect crystal. Its record lists doubts.", "r²SCAN": 2.0, "HSE06": 1.99, "dielectric-dependent r²SCAN hybrid": 2.08}, {"member": "In", "note": "Its record lists doubts.", "r²SCAN": 1.37, "HSE06": 1.33, "dielectric-dependent r²SCAN hybrid": 1.41}, {"member": "Sn", "note": "Its charge is +1 at the core and +1 in the perfect crystal. Its record lists doubts.", "r²SCAN": 1.22, "HSE06": 1.16, "dielectric-dependent r²SCAN hybrid": 1.2}], "agreement": {"margin": 0.03, "all methods": {"on_each_member's_sign": {"agree": 23, "disagree": 0}, "on_each_pair's_order": {"agree": 233, "disagree": 12, "too_close_to_tell": 8}}, "HSE06 against r²SCAN": {"on_each_member's_sign": {"agree": 23, "disagree": 0}, "on_each_pair's_order": {"agree": 238, "disagree": 6, "too_close_to_tell": 9}, "mean_difference": 0.0448, "mean_absolute_difference_as_percent_of_the_mean_size": 6.3, "mean_absolute_difference_in_changes_between_members_as_percent_of_their_mean_size": 12.5}, "dielectric-dependent r²SCAN hybrid against r²SCAN": {"on_each_member's_sign": {"agree": 23, "disagree": 0}, "on_each_pair's_order": {"agree": 235, "disagree": 12, "too_close_to_tell": 6}, "mean_difference": 0.0748, "mean_absolute_difference_as_percent_of_the_mean_size": 8.8, "mean_absolute_difference_in_changes_between_members_as_percent_of_their_mean_size": 15.1}}}]}